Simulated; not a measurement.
{"formula": "Rh4Si3Sb", "space_group": "Pm", "property": "Mössbauer parameters", "of": {"nucleus": "121Sb"}, "method": {"name": "r²SCAN", "program": "dft", "known_error": "In our tests its isomer shifts missed 16 measured ones by 0.5 mm/s on average, and its quadrupole couplings missed 83 measured ones of various elements, three of them Sb's, by 10% in the median."}, "notes": ["The parameters are for atoms at rest. Velocities are for the γ ray of 37.13 keV. The coupling is eQVzz, for the ground level's tabulated quadrupole moment Q of −543 mb (Stone, IAEA, INDC(NDS)-0833, 2021).", "The isomer shift is against InSb, from the density at the nucleus by a straight line that is fitted to the measured shifts of 16 sites. In our tests that line put InSb itself at +0.47 mm/s, and not at zero. How well it ranks similar crystals hasn't been tested.", "Spin–orbit coupling is left out, which can move the gradients at and beside Sb. In our tests it moved some heavy elements' by next to nothing, and Bi's in Bi₂Se₃ by over half."], "structure": {"cell": {"a": 5.575, "b": 3.4, "c": 6.38, "beta": 90.52}, "sites": [["Rh", "1a", 0, 0, 0], ["Rh", "1a", 0.4812, 0, 0.8792], ["Rh", "1b", 0.0046, 0.5, 0.3753], ["Rh", "1b", 0.4961, 0.5, 0.4509], ["Si", "1a", 0.202, 0, 0.586], ["Si", "1a", 0.678, 0, 0.2394], ["Si", "1b", 0.3105, 0.5, 0.1034], ["Sb", "1b", 0.8173, 0.5, 0.7464]], "relaxed_in": "r²SCAN", "starting_structure": "a calculated one from the Open Quantum Materials Database"}, "values": {"sites": {"Sb": {"isomer_shift_mm_per_s": 1.58, "quadrupole_coupling_mm_per_s": 6.49, "Vzz_1e21_V_per_m2": -14.8, "asymmetry": 0.23, "Vzz_axis": "at 42° to its shortest bond (to Rh)"}}}, "ground_state": {"method": "r²SCAN", "program": "dft", "energy_above_hull_meV_per_atom": 74, "magnetic_order": "none"}, "notes_on_the_results": {"notes": ["By Löwdin's projections, Sb's valence shell holds 1.51 s and 3.18 p electrons, of which the p orbital along the axis of Vzz holds 1.13 electrons, and the two across it 1.02 each on average. These counts move charge from anions to cations, so they compare only between sites with like neighbours, and to about 0.03 electron. In our tests an imbalance of under 0.2 electron followed the gradient poorly. In a few test crystals an s electron was worth about −19 mm/s of shift, and a p electron +1."]}, "run_times": {"this_property": ["r²SCAN single point with electric field gradients, 2 runs (8 atoms): 29 s (1,456 k-points) and 52 s (3,360 k-points) on 16 vCPUs (AMD EPYC).", "r²SCAN single point (8 atoms, 720 k-points): 21 s on 16 vCPUs (AMD EPYC).", "Together these used 27 vCPU-minutes."]}}